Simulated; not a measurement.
{"material": "amorphous SiO₂/largely crystalline HfO₂ with an oxide layer of 50% Ce and 50% Dy", "family": "dipole layers between amorphous silica and largely crystalline hafnia", "design": {"dopant": "Ce", "codopant": "Dy", "share": 50}, "added_cations_1e14_per_cm2": {"Ce": 3.63, "Dy": 3.63}, "method": "Learned potentials made this structure. NEP89 quenched the two films, and PET-MAD relaxed them, and then, with every mass set to 25 u, melted the middle of the stack at 5000 K, held it at 3200 K for 4.5 ps, cooled it to 1400 K in 9 ps and then to 100 K, and relaxed it. r²SCAN in our DFT code at 500 eV (PAW, Γ point, dipole correction) then relaxed it for up to 12 steps, towards 0.12 eV/Å. Atoms tagged 0 stayed where the potentials put them, and those tagged 2 moved as one body. The undoped stacks' and crystalline oxides' values were calculated beforehand in our DFT code, with the same PAW files. A threshold shift is the vacuum step of a blank, which is the same stack with a layer of HfO₂, less this stack's. The learned potential is poor for open 4f shells, so it melted Y in place of Dy, and only the DFT relaxation tells the two apart. There Dy is trivalent, with its 4f electrons held in the core, so their levels are left out of the gap.", "check_against_measurements": "This method missed its check: for six elements, differences between mean shifts were 0.32 V off, where 0.25 was allowed and predicting no change gives 0.44. That supports a large change's direction, and not its size. The other quantities are unchecked. No measured shift was compared for Ce. Measured with Dy alone, in other stacks: about −0.25 V from a 1 nm cap, of which an unknown share reached the interface (Van Elshocht et al., Journal of Vacuum Science and Technology B 27, 209, 2009).", "limits": "There is no silicon channel, gate metal or fixed charge, and the layer was put at the interface by hand. The potentials have no explicit long-range electrostatics. PET-MAD's energies favour large dipoles more than r²SCAN's do, so it probably exaggerates differences between layers. The slab's free faces can set its gap. The melt's height is fixed by an assumed volume for each oxide, which the added thickness mostly repeats.", "note": "This is one small glass. Its step scatters from glass to glass by 0.6 to 1.2 V, depending on the layer, so only the mean of many is a prediction. A state's shares are as our DFT code divides it among the atoms, and another division would give other shares.", "caution": "Some of these results are doubtful; see the notes after them.", "zero_of_the_shifts": "The blank only adds HfO₂ to HfO₂, which should shift nothing, yet its vacuum step lies 0.26 ± 0.05 V from that of the stack with no layer, for an unknown cause. So the zero of these shifts is unsure by about that much, and those from the blank were mostly more negative than the measured ones.", "threshold_shift_of_all_cells_V": {"mean": -0.493, "standard_error": 0.064, "cells": 121, "mean_from_the_stack_with_no_layer": -0.224}, "r2SCAN": {"vacuum_step_hafnia_less_silica_eV": -1.082, "slab_gap_eV": 1.63, "highest_filled_state_shares": {"O": 0.95, "Si": 0.01, "Hf": 0.02, "Ce": 0.0, "Dy": 0.02}, "lowest_empty_state_shares": {"O": 0.04, "Si": 0.0, "Hf": 0.0, "Ce": 0.96, "Dy": 0.0}, "threshold_shift_V": -0.346, "largest_force_left_eV_per_angstrom": 0.117, "dopants": {"Ce": {"effective_coordination_number": 4.46, "oxygen_bond_angstrom": 2.179, "share_of_its_oxygens_on_Si": 0.47, "share_of_its_oxygens_on_Hf": 0.41}, "Dy": {"effective_coordination_number": 5.84, "oxygen_bond_angstrom": 2.298, "share_of_its_oxygens_on_Si": 0.6, "share_of_its_oxygens_on_Hf": 0.55}}, "Si_O_Si_bridges": 39, "oxygens_on_one_Si": 18, "O_O_bonds": 0}, "structure_from_the_learned_potentials": {"cell_angstrom": [10.5, 10.5, 29.0], "elements": "O Si Si Si O O O Si O O O Si Si O Si O Si Si Si O Si O O Si O O O Si Si O O O O O Si O O Si O O Si O O O O Si O O Si O O O O Si O Si O O O Si Si O O Si O O O O O O O O O O O O O O O Hf O O O Hf O O O Hf O O Hf O Hf O O O O Hf O O O Hf O O Hf O O Hf Hf Hf O O O Hf O Hf O O O O O Hf Hf Hf Hf O O O Hf Hf O O Hf O O O Hf Hf Hf O Hf O O O O Ce O Dy O O O Dy Ce O Ce O Dy O O O O O Ce O O Dy", "tags": "0011110000011011100100011010011000111010011111001101010011111000110111101221211111121212122121112112222112212112212122121212211112221222112122211111111111111111111111", "positions_angstrom": [[3.377, 3.662, 5.878], [4.443, 4.417, 6.862], [7.273, 6.748, 8.999], [4.464, 1.98, 11.93], [9.269, 8.706, 11.531], [1.515, 4.965, 11.466], [4.053, 10.207, 8.326], [3.452, 9.07, 7.323], [10.32, 10.194, 5.691], [0.429, 7.787, 6.974], [9.6, 4.135, 7.189], [2.748, 8.909, 12.019], [4.569, 9.979, 9.901], [0.727, 4.237, 5.234], [9.687, 2.486, 13.376], [4.825, 0.852, 10.796], [10.419, 7.272, 16.299], [1.226, 7.245, 8.323], [0.24, 4.218, 8.308], [3.089, 5.139, 13.532], [5.361, 7.169, 6.806], [0.87, 9.965, 8.146], [9.397, 2.346, 5.2], [9.654, 7.61, 10.428], [0.722, 1.071, 10.162], [4.699, 8.564, 6.419], [9.856, 0.992, 12.546], [9.644, 3.925, 5.602], [10.428, 0.563, 8.821], [2.425, 7.325, 12.198], [9.022, 10.462, 9.322], [4.219, 6.012, 6.739], [7.773, 5.666, 7.833], [6.551, 6.678, 5.814], [0.881, 0.939, 11.785], [5.91, 3.927, 9.974], [10.222, 3.869, 9.794], [0.819, 9.331, 6.646], [8.1, 2.322, 13.754], [2.749, 7.837, 8.161], [1.814, 3.294, 6.08], [8.596, 7.664, 9.189], [3.854, 1.495, 13.338], [3.959, 9.201, 13.073], [1.771, 8.903, 19.18], [2.803, 5.734, 12.056], [6.019, 4.172, 6.469], [0.948, 5.666, 8.419], [6.692, 3.101, 13.84], [5.874, 2.682, 12.468], [9.992, 1.498, 7.568], [6.922, 6.306, 10.531], [1.41, 1.772, 5.67], [4.332, 4.172, 9.997], [2.364, 9.515, 6.195], [7.235, 5.285, 6.324], [6.965, 4.678, 13.619], [3.676, 3.063, 11.001], [0.625, 7.787, 9.751], [0.006, 4.682, 11.192], [6.05, 3.598, 16.532], [4.112, 3.984, 8.386], [5.928, 7.349, 8.334], [10.37, 1.303, 5.986], [9.629, 6.054, 11.087], [0.069, 2.818, 14.635], [1.483, 3.366, 7.678], [7.794, 7.535, 13.802], [3.345, 9.145, 10.547], [9.714, 3.792, 12.305], [3.91, 5.558, 10.825], [8.346, 4.826, 5.207], [2.352, 0.996, 15.544], [3.461, 5.232, 21.982], [10.46, 10.48, 21.979], [5.473, 2.943, 17.884], [6.96, 7.759, 21.792], [2.561, 4.344, 16.33], [5.843, 2.75, 15.168], [3.416, 7.836, 19.677], [4.991, 9.122, 19.43], [1.415, 3.247, 18.733], [5.219, 0.098, 16.108], [10.461, 3.758, 23.368], [9.04, 3.424, 18.946], [8.709, 2.464, 23.739], [10.492, 5.831, 18.569], [1.71, 1.094, 22.262], [2.911, 8.938, 15.928], [5.21, 7.716, 23.747], [3.461, 3.756, 23.364], [7.296, 1.122, 18.063], [5.212, 1.093, 22.262], [9.068, 6.364, 16.463], [3.58, 4.297, 19.267], [10.377, 0.749, 18.077], [3.459, 2.505, 21.778], [8.675, 10.099, 17.724], [5.207, 6.614, 20.147], [1.714, 4.904, 23.798], [3.46, 10.478, 21.976], [8.711, 6.35, 22.279], [1.71, 2.464, 23.732], [5.268, 1.48, 20.029], [10.449, 2.117, 19.575], [8.711, 10.16, 23.796], [10.461, 5.234, 21.986], [6.947, 7.96, 19.533], [10.46, 9.013, 23.374], [3.832, 10.383, 14.798], [5.234, 7.157, 14.519], [5.211, 2.462, 23.734], [10.453, 2.509, 21.781], [5.194, 5.26, 18.581], [5.211, 4.903, 23.797], [8.517, 5.26, 18.307], [10.452, 7.76, 21.793], [8.708, 7.717, 23.754], [8.752, 10.037, 15.752], [6.959, 2.507, 21.779], [1.524, 2.208, 12.454], [8.71, 1.097, 22.264], [7.126, 2.483, 19.596], [5.213, 6.345, 22.275], [6.962, 3.756, 23.367], [8.673, 1.273, 20.237], [3.45, 0.819, 18.182], [10.305, 8.452, 17.494], [5.464, 0.171, 18.064], [3.461, 9.012, 23.371], [6.963, 5.232, 21.984], [1.712, 10.159, 23.793], [10.487, 7.64, 19.569], [5.21, 10.159, 23.794], [1.708, 7.717, 23.746], [8.712, 4.905, 23.8], [1.914, 5.1, 18.062], [3.305, 2.308, 19.558], [6.961, 9.011, 23.373], [1.783, 6.544, 20.161], [1.711, 6.346, 22.276], [6.962, 10.479, 21.979], [3.458, 7.757, 21.79], [8.607, 6.532, 20.06], [6.824, 4.452, 19.464], [1.732, 10.177, 17.284], [5.987, 9.265, 10.207], [2.201, 2.985, 14.498], [3.573, 6.597, 18.016], [8.812, 8.957, 19.511], [6.837, 6.574, 18.029], [6.001, 7.991, 12.644], [7.671, 0.2, 10.899], [7.552, 4.196, 16.658], [9.056, 9.23, 13.844], [1.728, 1.237, 20.223], [3.418, 6.401, 15.506], [7.935, 2.28, 10.708], [10.496, 8.0, 14.86], [6.873, 9.147, 17.855], [5.218, 5.046, 16.428], [1.505, 9.958, 12.233], [7.49, 4.229, 11.196], [7.052, 9.914, 12.814], [1.334, 6.528, 16.506], [7.05, 6.222, 15.382]]}, "structure_after_r2SCAN": {"cell_angstrom": [10.5, 10.5, 29.0], "elements": "O Si Si Si O O O Si O O O Si Si O Si O Si Si Si O Si O O Si O O O Si Si O O O O O Si O O Si O O Si O O O O Si O O Si O O O O Si O Si O O O Si Si O O Si O O O O O O O O O O O O O O O Hf O O O Hf O O O Hf O O Hf O Hf O O O O Hf O O O Hf O O Hf O O Hf Hf Hf O O O Hf O Hf O O O O O Hf Hf Hf Hf O O O Hf Hf O O Hf O O O Hf Hf Hf O Hf O O O O Ce O Dy O O O Dy Ce O Ce O Dy O O O O O Ce O O Dy", "tags": "0011110000011011100100011010011000111010011111001101010011111000110111101221211111121212122121112112222112212112212122121212211112221222112122211111111111111111111111", "positions_angstrom": [[3.377, 3.662, 5.878], [4.443, 4.417, 6.862], [7.294, 6.774, 8.976], [4.586, 1.909, 11.79], [9.296, 8.721, 11.442], [1.626, 4.95, 11.284], [4.053, 10.207, 8.326], [3.452, 9.07, 7.323], [10.32, 10.194, 5.691], [0.429, 7.787, 6.974], [9.6, 4.135, 7.189], [2.842, 8.813, 11.914], [4.616, 9.89, 9.841], [0.727, 4.237, 5.234], [9.859, 2.417, 13.298], [4.831, 0.8, 10.638], [10.615, 7.069, 15.97], [1.226, 7.245, 8.323], [0.24, 4.218, 8.308], [3.178, 4.996, 13.378], [5.361, 7.169, 6.806], [0.87, 9.965, 8.146], [9.397, 2.346, 5.2], [9.69, 7.6, 10.385], [0.782, 1.064, 10.104], [4.699, 8.564, 6.419], [10.002, 0.933, 12.46], [9.644, 3.925, 5.602], [10.428, 0.563, 8.821], [2.47, 7.256, 12.175], [9.03, 10.439, 9.311], [4.219, 6.012, 6.739], [7.773, 5.666, 7.833], [6.551, 6.678, 5.814], [1.004, 0.875, 11.701], [6.025, 3.991, 9.857], [10.216, 3.878, 9.788], [0.819, 9.331, 6.646], [8.275, 2.188, 13.632], [2.749, 7.837, 8.161], [1.814, 3.294, 6.08], [8.654, 7.639, 9.128], [3.995, 1.418, 13.189], [4.136, 9.1, 12.858], [1.968, 8.629, 18.85], [2.892, 5.688, 11.959], [6.019, 4.172, 6.469], [0.948, 5.666, 8.419], [6.85, 2.915, 13.582], [6.113, 2.408, 12.204], [9.992, 1.498, 7.568], [6.984, 6.364, 10.531], [1.41, 1.772, 5.67], [4.447, 4.204, 9.954], [2.364, 9.515, 6.195], [7.235, 5.285, 6.324], [7.077, 4.496, 13.333], [3.845, 3.095, 10.98], [0.669, 7.797, 9.752], [0.097, 4.686, 11.168], [6.2, 3.39, 16.182], [4.112, 3.984, 8.386], [5.928, 7.349, 8.334], [10.37, 1.303, 5.986], [9.7, 6.053, 11.069], [0.244, 2.686, 14.566], [1.483, 3.366, 7.678], [7.959, 7.439, 13.595], [3.399, 9.014, 10.431], [9.862, 3.782, 12.303], [4.025, 5.592, 10.754], [8.346, 4.826, 5.207], [2.508, 0.78, 15.298], [3.689, 4.928, 21.578], [10.688, 10.177, 21.574], [5.615, 2.758, 17.539], [7.187, 7.456, 21.387], [2.815, 4.157, 16.085], [5.924, 2.541, 14.841], [3.636, 7.59, 19.309], [5.196, 8.844, 19.065], [1.648, 3.016, 18.384], [5.508, -0.131, 15.768], [10.688, 3.454, 22.963], [9.239, 3.162, 18.577], [8.937, 2.161, 23.335], [10.677, 5.551, 18.223], [1.938, 0.791, 21.857], [3.166, 8.731, 15.642], [5.437, 7.413, 23.343], [3.689, 3.453, 22.96], [7.447, 0.932, 17.675], [5.44, 0.79, 21.857], [9.286, 6.124, 16.082], [3.798, 4.062, 18.954], [10.657, 0.531, 17.742], [3.687, 2.202, 21.374], [8.885, 9.961, 17.586], [5.435, 6.349, 19.769], [1.942, 4.601, 23.394], [3.688, 10.175, 21.571], [8.938, 6.046, 21.874], [1.937, 2.16, 23.328], [5.491, 1.201, 19.634], [10.692, 1.909, 19.215], [8.938, 9.857, 23.391], [10.689, 4.93, 21.582], [7.167, 7.67, 19.17], [10.687, 8.71, 22.97], [4.045, 10.24, 14.557], [5.399, 6.962, 14.183], [5.438, 2.159, 23.329], [10.681, 2.206, 21.376], [5.388, 5.007, 18.216], [5.439, 4.6, 23.393], [8.723, 4.993, 17.908], [10.679, 7.457, 21.388], [8.935, 7.414, 23.349], [9.043, 9.954, 15.619], [7.187, 2.204, 21.375], [1.661, 2.16, 12.318], [8.938, 0.794, 21.86], [7.348, 2.249, 19.222], [5.44, 6.042, 21.871], [7.19, 3.453, 22.962], [8.903, 0.955, 19.791], [3.667, 0.545, 17.806], [10.47, 8.202, 17.206], [5.666, -0.092, 17.732], [3.688, 8.709, 22.966], [7.19, 4.929, 21.579], [1.939, 9.856, 23.388], [10.691, 7.37, 19.2], [5.437, 9.856, 23.389], [1.935, 7.414, 23.341], [8.94, 4.602, 23.395], [2.117, 4.901, 17.786], [3.528, 2.059, 19.166], [7.188, 8.708, 22.969], [2.015, 6.239, 19.749], [1.938, 6.043, 21.871], [7.189, 10.176, 21.574], [3.686, 7.454, 21.386], [8.801, 6.248, 19.663], [7.038, 4.208, 19.075], [1.888, 9.902, 16.944], [6.044, 9.213, 10.174], [2.382, 2.833, 14.363], [3.806, 6.374, 17.659], [9.033, 8.686, 19.253], [7.046, 6.33, 17.621], [6.201, 7.86, 12.377], [7.68, 0.229, 10.868], [7.72, 3.94, 16.28], [9.199, 9.159, 13.72], [1.958, 0.976, 19.824], [3.619, 6.247, 15.262], [8.146, 2.308, 10.541], [10.716, 7.882, 14.58], [7.13, 8.928, 17.565], [5.409, 4.85, 16.064], [1.632, 9.898, 12.142], [7.673, 4.205, 11.015], [7.145, 9.868, 12.708], [1.533, 6.339, 16.211], [7.213, 6.05, 15.094]]}, "notes_on_the_results": {"known_limit": "Where our DFT code holds a lanthanide's 4f shell in the core, it uses pslibrary's PAW files with an added f projector. That projector was set by agreement with VASP, so a repeat in VASP isn't wholly independent. "}, "run_times": ["melt and quench of 2 cells with the learned potential PET-MAD, 64 runs (166 atoms): 2,069 to 6,482 s each on 4 vCPUs (AMD EPYC, Intel Xeon).", "r²SCAN relaxation in our DFT code, 128 runs (166 atoms): 449 to 12,205 s each on 16 vCPUs (AMD EPYC, Intel Xeon).", "HSE06 single point in our DFT code, 3 runs (166 atoms): 586 to 864 s each on 16 vCPUs (AMD EPYC, Intel Xeon)."]}